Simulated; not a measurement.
{"formula": "YPtCuGa2", "space_group": "P4/nmm", "property": "optical response and colour of a metal", "method": {"name": "r²SCAN", "program": "dft", "known_error": "In our tests on 21 metals, its reflectance near 633 nm missed the measured one by 4 percentage points in the median, but by 19 to 28 in copper, TiN and AuAl₂, and in an earlier test by 38 in VN."}, "notes": ["The spectrum is that of independent particles, without local fields or spin–orbit coupling. The free electrons' damping isn't calculated, but taken as 0.1 eV. The transitions between bands are smeared by 0.1 eV, and their lifetimes, which would smooth peaks and dips, are left out.", "A reflectance is a flat surface's at normal incidence, and the colour is that of its mirror reflection in daylight. They and ε are means over polarisations. The film is free-standing and has that mean ε, and the sunlight is AM1.5G. The sphere is far smaller than the wavelength, and a value for a range is a mean over photon energy.", "r²SCAN puts the filled d bands of Cu too high, so any transitions from them begin too low, in a true metal by some tenths of an eV.", "The lowest plasmon is taken as the first energy at which ε₁ rises through zero with an ε₂ under 2, or under 5 if that zero is sharp. The strongest peak of energy loss can lie far higher. Over 8 eV ε₁ often grazes zero, so the plasmon can be many eV wide, and another zero could have counted. Its energy hasn't been tested against measurement."], "structure": {"origin_choice": 2, "cell": {"a": 4.125, "c": 10.432}, "sites": [["Y", "2c", 0.25, 0.25, 0.2435], ["Pt", "2c", 0.25, 0.25, 0.6411], ["Cu", "2a", 0.75, 0.25, 0], ["Ga", "2b", 0.75, 0.25, 0.5], ["Ga", "2c", 0.25, 0.25, 0.8775]], "relaxed_in": "r²SCAN", "starting_structure": "a calculated one from the Open Quantum Materials Database"}, "values": {"unscreened_plasma_energy_of_free_electrons_eV": 5.43, "least_unscreened_plasma_energy_over_polarisations_eV": 4.15, "polarisation_of_plasmon_and_onset": "across c", "lowest_plasmon_eV": 14.26, "interband_onset_eV": null, "reflectance_percent": {"450 nm": 41, "550 nm": 58, "633 nm": 65, "650 nm": 66}, "permittivity_at_633_nm": {"ε1": -9.2, "ε2": 13}, "interband_ε2": {"0.5 eV": 71, "0.75 eV": 50, "1 eV": 35, "1.25 eV": 21, "1.5 eV": 16, "2 eV": 12, "3 eV": 8.0, "5 eV": 7.9}, "plasmonic_quality_−ε1/ε2_at_633_nm": 0.73, "colour_CIELAB": {"L*": 81, "a*": -1, "b*": 16, "C*": 16}, "sunlight_absorbed_by_an_opaque_piece_percent": 33, "daylight_through_a_10_nm_film_percent": 37, "width_of_hyperbolic_range_eV": 0.0, "absorption_of_a_small_sphere_in_water_um2_per_um3": {"400 to 700 nm": 26, "700 to 1350 nm": 4.9}, "mean_interband_ε2_from_800_to_2500_nm": 35}, "ground_state": {"method": "r²SCAN", "program": "dft", "energy_above_hull_meV_per_atom": 38, "magnetic_order": "none"}, "notes_on_the_results": {"notes": ["The free electrons' plasma energy is 5.43 eV (6.0 across c and 4.1 along c). The plasmon is given for light polarised across c, where the crystal conducts best. That polarisation's ε₁ first rises through zero at 3.21 eV, but with an ε₂ of 7.8 that is too damped to count as a plasmon. The lowest zero that is sharp, or has little loss, is the plasmon at 14.26 eV. By axis, the lowest plasmons are: none under 8 eV (a zero at 3.21 eV is too damped) across c and 2.73 eV along c.", "Up to 8 eV, the mean ε₂ of the transitions between bands has a local peak of 10 at 3.5 eV. For light polarised across c, the ε₂ of the transitions between bands is already over 1 at 0.3 eV, the lowest energy that is looked at, so no onset is given. A clear window, in which it stays under 1 just above the plasmon, is looked for only where the plasmon lies under 5 eV.", "At 633 nm, by axis, ε is −7.2 + 14i across c and −13 + 9.4i along c. Depending on the polarisation, it reflects 60% across c and 75% along c, a contrast of 15 points.", "Between 0.5 and 5 eV, a small sphere of it in water absorbs with its most prominent peak at 2.64 eV, where its cross-section for each volume is 40 μm² per μm³ and ε is −2.0 + 4.7i for the polarisation that absorbs most. By 5 eV that cross-section has risen further, to 59. The sphere's plasmon needs ε₁ near −3.5 and a small ε₂.", "From 4.36 eV to 5.11 eV, ε₁ is negative for one polarisation and positive for another, and that is the widest of several such stretches. But to count as hyperbolic it has to be larger in size than ε₂ in both, and no such range is 0.05 eV wide. Within that stretch it comes nearest at 4.68 eV, where ε is 0.85 + 7.2i across c and −2.5 + 8.3i along c."]}, "run_times": {"this_property": ["r²SCAN single point with independent-particle optics (10 atoms, 384 k-points, 192-point k-mesh for the optics, 151 bands, k·p interpolation between the k-points): 1.7 min on 4 vCPUs (AMD EPYC)."]}}